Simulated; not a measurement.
{"formula": "BaCuVS3", "space_group": "Cmcm", "property": "plasma frequency and Fermi velocity", "method": {"name": "r²SCAN", "program": "The DFT code and BoltzTraP2 26.3.1", "known_error": "In our tests on 28 metals, its plasma frequencies missed the measured ones by 13% in the median and were mostly too high, most of all in the magnets Fe and FeSn, at 1.7 and 2.6 times the measured."}, "notes": ["BoltzTraP2 interpolated the bands from 1050 irreducible k-points. The sums over the Fermi surface are at 300 K, without spin–orbit coupling. The plasma frequency is Drude's, unscreened. All electrons are taken to have one mean free path λ, which isn't calculated. Correlations that make electrons heavier are left out.", "These are the figures of the magnetic order that is given, and can change much with that order.", "The remaining notes are on the crystal's structure and ground state.", "r²SCAN can give a metal moments that are too large, or that the real one lacks, and can choose the wrong order."], "caution": "Some of these results are doubtful; see the notes after them.", "structure": {"cell": {"a": 3.835, "b": 13.366, "c": 9.451}, "sites": [["Ba", "4c", 0, 0.2509, 0.25], ["Cu", "4c", 0, 0.5301, 0.25], ["V", "4a", 0, 0, 0], ["S", "4c", 0, 0.9372, 0.25], ["S", "8f", 0, 0.3784, 0.5479]], "relaxed_in": "r²SCAN", "starting_structure": "a calculated one from the Alexandria database"}, "values": {"plasma_frequency_eV": 0.47, "rms_fermi_velocity_1e5_m_per_s": 1.58, "resistivity_times_mean_free_path_1e-16_ohm_m2": 371, "lowest_plasma_frequency_eV": 0.27, "highest_plasma_frequency_eV": 0.63, "resistivity_times_mean_free_path_along_best_axis_1e-16_ohm_m2": 228, "resistivity_times_mean_free_path_along_worst_axis_1e-16_ohm_m2": 829, "spin_polarisation_of_current_percent": 100}, "ground_state": {"method": "r²SCAN", "program": "dft", "energy_above_hull_meV_per_atom": 21, "magnetic_order": "ferromagnetic", "kind_of_order_is_decided_in_this_method": false}, "notes_on_the_results": {"notes": ["The plasma frequency is 0.63 eV along c, 0.45 along a and 0.27 along b, with a root mean square of 0.47.", "The resistivity times λ is 228 × 10⁻¹⁶ Ω m² along c, 403 along a and 829 along b, with a harmonic mean of 371.", "The mean plasma frequency is 0.47 eV for the majority spin and 0.00 eV for the minority spin, which add in squares. In these sums the two spins have 0.07 and 0.00 states per eV and atom. With one relaxation time, the current's spin polarisation is 100%, in favour of the majority spin.", "In this method it has few carriers, whose number rests on a slight overlap of the bands, so these figures are only rough.", "The remaining notes are on the crystal's structure and ground state.", "The magnetic order is undecided, since the lowest states are too close to rank with confidence.", "The ground state's bands, in r²SCAN, touch or overlap only slightly, and that functional can close a real gap."]}, "run_times": {"this_property": ["r²SCAN single point with band energies, 8 runs (12 atoms, 432 k-points, spin-polarised): from 26 s (bands at 66 k-points) to 46 s (bands at 320 k-points) on 16 vCPUs (AMD EPYC), summing to 4.9 min.", "BoltzTraP2, band interpolation and Boltzmann transport, 4 runs (12 atoms, 8 bands): from 2 s (168 irreducible k-points) to 5 s (1,050 irreducible k-points) on 4 vCPUs (AMD EPYC), summing to 13 s.", "Together these used 80 vCPU-minutes."]}}